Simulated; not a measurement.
{"material": "amorphous Zr₆₇Ti₃₃ oxide", "family": "amorphous high-κ oxides", "design": {"base": "Zr", "second": "Ti", "second_percent": 33, "third": null, "third_percent": 0, "fourth": null, "fourth_percent": 0, "nitrogen": 0}, "nominal_atomic_percent": {"O": 66.67, "Ti": 11.0, "Zr": 22.33}, "method": "One cell of this glass, which learned potentials quenched from the melt and DFT then relaxed. One cell's values scatter about the glass's. Springs kept the hot anions from pairing. So fast a quench leaves more disorder than a real glass has, and the composition may really crystallise or unmix. VASP then calculated the cells in r²SCAN+rVV10 at one k-point, without spin. A cell counts as relaxed if no force is over 0.15 eV/Å. A learned potential proposes how the ions follow a strain or a field, and directions in which it slides are pinned. That can leave one cell's modulus a fifth too high. The moduli are Voigt's averages, an upper bound. Neighbours are counted within 1.32 times the cation's usual distance to its three nearest anions, and their means are over the cations. The mean bond length averages each kind of bond's median. The formation energy is from the elements' crystals and molecules, whose runs had their own cutoff and k-meshes, with no correction. The electrons' responses are plain r²SCAN's. The spectrum is of independent electrons on a finer mesh, with the empty bands raised by HSE06's shift. Tauc's line is fitted where α is 30,000 to 200,000 per cm, and no gap is given where it ends well below the cells' lowest transitions. The index is at 633 nm, from ε∞ in a finite field, with that spectrum's dispersion.", "check_against_measurements": {"summary": "Against measurements on dense films and bulk glasses of oxides and oxynitrides, this method's mean error, and its root-mean-square error in a change, were: density 1% low and 5% (45 cases); Young's modulus 18% low and 21% (29 cases); index 1% high and 3% (34 cases); dielectric constant κ 3% low and 37% (76 cases); Tauc gap 13% low and 23% (31 cases, and 1 with no value). Over amorphous materials of all sorts, they were 1% high and 2% for 50 bond lengths, and 1% high and 13% for 53 coordination numbers. No formation energy or thermal conductivity was compared.", "properties": {"density": {"bar": "met", "least_change_taken_as_resolved": "12%"}, "Young's modulus": {"bar": "missed, with an error in a change of 21% (23% among films), against a bar of 11% and 64% for predicting no change", "least_change_taken_as_resolved": "26%"}, "refractive index": {"bar": "missed, with an error in a change of 4.1% among films, against a bar of 3.5% and 19% for predicting no change", "least_change_taken_as_resolved": "7%"}, "dielectric constant κ": {"bar": "missed, with an error in a change of 37% (45% among films), against a bar of 15% and 90% for predicting no change", "least_change_taken_as_resolved": "57%"}, "Tauc gap": {"bar": "missed, with an error in a change of 23%, against a bar of 9% and 39% for predicting no change", "least_change_taken_as_resolved": "26%"}, "mean bond length": {"bar": "missed, with an error in a change of 2.7% among films, against a bar of 2% and 22% for predicting no change", "least_change_taken_as_resolved": "4%"}, "mean coordination number": {"bar": "missed, with an error in a change of 13% (15% among films), against a bar of 10% and 69% for predicting no change", "least_change_taken_as_resolved": "17%"}}}, "known_limit": "In the comparison with measurements, five of nine films with much La or Zr had a calculated κ of 1.6 to 1.8 times the measured one, though two of LaLuO₃ had a third too little. So a rise in κ that comes from adding either may not be real.", "atoms_in_the_cell": {"O": 66, "Ti": 11, "Zr": 22}, "density_g_per_cm3": 5.024, "youngs_modulus_gpa": 131.742, "mean_coordination": 6.242, "mean_bond_length_angstrom": 2.079, "formation_energy_ev_per_atom": -3.55, "bulk_modulus_gpa": 128.101, "shear_modulus_gpa": 49.579, "failures": [], "structure_from_the_learned_potential": {"cubic_cell_side_angstrom": 10.595, "positions_angstrom": {"O": [[1.36, 9.428, 8.261], [7.93, 5.933, 3.666], [3.541, 7.526, 3.503], [4.609, 2.182, 8.823], [2.545, 3.83, 0.148], [2.358, 9.278, 0.178], [3.036, 1.299, 7.336], [1.09, 4.377, 8.487], [5.914, 7.104, 5.272], [8.962, 3.851, 4.967], [0.039, 8.343, 10.359], [3.484, 4.371, 7.943], [6.483, 4.192, 5.728], [8.838, 8.376, 8.457], [3.12, 2.894, 2.587], [4.668, 1.709, 0.859], [9.391, 0.323, 9.109], [3.719, 9.157, 7.387], [9.228, 3.3, 8.537], [0.448, 7.129, 6.784], [0.622, 3.042, 3.016], [6.746, 6.148, 7.601], [3.639, 6.45, 6.35], [4.867, 9.701, 4.763], [5.954, 2.293, 3.468], [0.486, 5.596, 1.805], [0.687, 1.873, 8.046], [2.179, 0.362, 2.122], [7.651, 10.419, 5.441], [8.607, 1.478, 3.736], [5.342, 4.998, 2.827], [6.94, 8.779, 3.193], [8.295, 2.383, 10.456], [10.42, 1.07, 1.019], [9.115, 9.164, 1.53], [1.712, 9.1, 5.26], [4.364, 7.392, 9.175], [6.3, 9.153, 7.115], [9.141, 5.236, 7.03], [2.377, 5.27, 3.704], [5.716, 1.735, 6.384], [1.091, 4.209, 5.758], [0.194, 3.362, 0.248], [2.573, 6.49, 0.867], [8.532, 7.848, 5.364], [1.394, 8.538, 2.598], [6.577, 3.662, 8.682], [9.962, 9.587, 3.957], [6.728, 0.578, 8.703], [3.859, 3.822, 5.301], [2.14, 1.385, 10.406], [8.764, 6.675, 1.617], [2.75, 0.842, 4.757], [7.235, 6.007, 10.435], [6.264, 3.617, 0.947], [10.104, 9.854, 6.507], [7.099, 0.744, 1.306], [8.677, 3.923, 2.181], [6.727, 8.696, 0.257], [1.768, 6.92, 8.886], [8.686, 1.663, 6.497], [4.282, 10.209, 9.619], [0.426, 1.564, 5.417], [4.542, 9.838, 1.975], [10.533, 6.816, 4.088], [9.77, 6.1, 9.643]], "Ti": [[6.429, 8.992, 5.054], [6.383, 9.697, 1.642], [0.189, 8.07, 8.512], [4.962, 3.088, 2.245], [0.055, 8.23, 5.378], [9.494, 0.439, 4.988], [1.992, 6.714, 2.494], [3.491, 0.205, 0.649], [1.582, 2.583, 1.238], [3.073, 8.641, 9.151], [9.966, 1.941, 9.576]], "Zr": [[4.871, 0.27, 7.713], [7.2, 2.357, 5.087], [10.136, 4.737, 3.418], [10.087, 3.259, 6.725], [8.831, 7.911, 3.196], [8.115, 5.049, 8.819], [2.276, 2.857, 4.458], [7.778, 5.874, 5.7], [0.582, 9.706, 1.199], [7.178, 5.273, 1.761], [2.471, 2.761, 8.869], [8.575, 7.795, 10.537], [8.76, 1.915, 1.748], [5.16, 7.426, 7.376], [1.087, 5.42, 10.432], [8.197, 10.199, 7.632], [5.145, 3.534, 7.188], [3.053, 9.657, 3.64], [1.937, 5.604, 7.128], [6.27, 2.082, 10.098], [4.212, 5.805, 4.383], [1.587, 0.183, 6.56]]}}, "structure_relaxed_by_dft": {"cubic_cell_side_angstrom": 10.586, "positions_angstrom": {"O": [[1.361, 9.429, 8.266], [7.912, 5.939, 3.661], [3.553, 7.514, 3.5], [4.602, 2.189, 8.814], [2.538, 3.839, 0.147], [2.347, 9.278, 0.179], [3.043, 1.306, 7.314], [1.073, 4.364, 8.46], [5.905, 7.107, 5.267], [8.946, 3.846, 4.955], [0.036, 8.332, 10.349], [3.47, 4.368, 7.943], [6.457, 4.196, 5.694], [8.821, 8.355, 8.447], [3.12, 2.884, 2.582], [4.672, 1.695, 0.852], [9.39, 0.312, 9.101], [3.707, 9.149, 7.378], [9.23, 3.298, 8.532], [0.438, 7.129, 6.782], [0.62, 3.046, 3.002], [6.711, 6.121, 7.593], [3.632, 6.435, 6.344], [4.862, 9.697, 4.778], [5.947, 2.266, 3.47], [0.508, 5.591, 1.805], [0.697, 1.862, 8.039], [2.178, 0.353, 2.127], [7.644, 10.429, 5.429], [8.619, 1.483, 3.733], [5.331, 4.972, 2.83], [6.932, 8.776, 3.193], [8.295, 2.369, 10.446], [10.427, 1.071, 1.028], [9.112, 9.168, 1.531], [1.712, 9.079, 5.272], [4.364, 7.385, 9.171], [6.3, 9.144, 7.11], [9.13, 5.237, 7.021], [2.389, 5.266, 3.692], [5.713, 1.738, 6.386], [1.072, 4.224, 5.723], [0.188, 3.353, 0.239], [2.575, 6.512, 0.838], [8.505, 7.86, 5.365], [1.39, 8.515, 2.606], [6.588, 3.643, 8.67], [9.964, 9.58, 3.955], [6.72, 0.578, 8.697], [3.841, 3.812, 5.312], [2.153, 1.388, 10.409], [8.78, 6.663, 1.62], [2.734, 0.831, 4.747], [7.241, 6.006, 10.423], [6.27, 3.602, 0.956], [10.098, 9.847, 6.502], [7.099, 0.745, 1.318], [8.668, 3.931, 2.175], [6.731, 8.705, 0.253], [1.765, 6.914, 8.875], [8.686, 1.659, 6.495], [4.273, 10.2, 9.609], [0.43, 1.57, 5.41], [4.535, 9.82, 1.971], [10.508, 6.805, 4.099], [9.773, 6.091, 9.634]], "Ti": [[6.432, 8.995, 5.059], [6.379, 9.699, 1.645], [0.18, 8.07, 8.508], [4.965, 3.066, 2.241], [0.051, 8.224, 5.372], [9.499, 0.45, 4.983], [2.017, 6.707, 2.476], [3.487, 0.197, 0.661], [1.584, 2.586, 1.241], [3.079, 8.644, 9.152], [9.956, 1.941, 9.566]], "Zr": [[4.872, 0.278, 7.698], [7.193, 2.35, 5.081], [10.129, 4.746, 3.425], [10.08, 3.266, 6.713], [8.819, 7.915, 3.191], [8.104, 5.045, 8.806], [2.268, 2.845, 4.457], [7.753, 5.879, 5.693], [0.578, 9.692, 1.208], [7.16, 5.278, 1.765], [2.475, 2.752, 8.864], [8.564, 7.784, 10.532], [8.764, 1.925, 1.754], [5.143, 7.421, 7.366], [1.081, 5.424, 10.414], [8.19, 10.192, 7.625], [5.143, 3.55, 7.189], [3.054, 9.644, 3.649], [1.924, 5.604, 7.124], [6.268, 2.08, 10.086], [4.22, 5.794, 4.388], [1.589, 0.176, 6.57]]}}, "run_times": ["melt and quench on the learned potential PET-MAD-S 1.6 (with VASP's single points, to correct its pressure), 6 runs (99 to 102 atoms): 5,709 to 6,135 s each on 4 vCPUs (Intel Xeon).", "r²SCAN+rVV10 relaxation in VASP, 6 runs (99 to 102 atoms): 321 to 2,216 s each on 16 vCPUs (AMD EPYC, Intel Xeon).", "r²SCAN response to a field in VASP, 4 runs (99 to 102 atoms): 1,593 to 2,811 s each on 16 vCPUs (AMD EPYC).", "r²SCAN+rVV10 force constants in VASP, 4 runs (99 to 102 atoms): 586 to 987 s each on 16 vCPUs (AMD EPYC, Intel Xeon).", "r²SCAN+rVV10 elastic constants in VASP, 6 runs (99 to 102 atoms): 744 to 1,284 s each on 16 vCPUs (AMD EPYC, Intel Xeon).", "HSE06 levels in VASP, 4 runs (99 to 102 atoms): 198 to 306 s each on 16 vCPUs (AMD EPYC).", "r²SCAN optical spectrum in VASP, 4 runs (99 to 102 atoms): 646 to 1,242 s each on 16 vCPUs (AMD EPYC)."]}